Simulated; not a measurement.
{"formula": "KCuSbCl6", "space_group": "P1", "property": "magnetic ground state among collinear orders", "method": {"name": "r²SCAN+rVV10", "program": "dft", "known_error": "On insulators without a U in our tests, it told rightly whether a magnet has a net moment or is an antiferromagnet in 124 of 135, missed measured ordered moments by 0.4 μB on average, and gave an order to 9 of 22 that really have none. Its competing phases and elements may have used any of our builds. Put on one zero, their energies agreed within 0.13 meV per atom in nine of ten, but about one magnetic run in fifty ended in another state."}, "notes": ["The moments are spins alone, and a site's is that within a sphere whose radius is about 0.4 of its atom's shortest bond.", "A label such as Cl1 counts that element's sites, in the structure's order.", "The values with spin–orbit coupling rest on a further run, with no atom moved and the spins started along c. All the others leave it out.", "r²SCAN binds monovalent Cu in halides too weakly against divalent Cu and the metal, by 0.3 to 0.5 eV for each Cu atom in our tests against measurement. So it makes the real CuCl, CuBr and CuI unstable, and halides with less Cu too stable.", "Without a U, the gap in r²SCAN+rVV10 of a compound with moments on an open d shell can be several times too narrow."], "caution": "Some of these results are doubtful; see the notes after them.", "structure": {"cell": {"a": 6.424, "b": 6.046, "c": 6.985, "alpha": 91.27, "beta": 117.99, "gamma": 91.71}, "sites": [["K", "1a", 0, 0, 0], ["Cu", "1a", 0.3142, 0.4168, 0.6621], ["Sb", "1a", 0.6424, 0.436, 0.3211], ["Cl", "1a", 0.2805, 0.6082, 0.9312], ["Cl", "1a", 0.3896, 0.1607, 0.4555], ["Cl", "1a", 0.6293, 0.6291, 0.7076], ["Cl", "1a", 0.5685, 0.1336, 0.0519], ["Cl", "1a", 0.9734, 0.1975, 0.5872], ["Cl", "1a", 0.9901, 0.621, 0.3002]], "relaxed_in": "r²SCAN+rVV10", "starting_structure": "a calculated one from the Alexandria database"}, "values": {"magnetic_order": "antiferromagnetic", "kind_of_order_is_decided_in_this_method": true, "net_moment_μB_per_formula_unit": 0.0, "site_moments_μB": {"Cu": [0.58, -0.58], "Cl1": [0.08, -0.08], "Cl2": [0.08, -0.08], "Cl3": [0.1, -0.1], "Cl5": [0.07, -0.07]}, "with_spin_orbit": {"sizes_of_spin_moments_μB": {"Cu": 0.58}}, "without_it_on_the_same_k_points": {"sizes_of_spin_moments_μB": {"Cu": 0.58}}, "list_of_orders": [{"order": "the ground state's order (spins opposed in none of the Cu–Cu pairs at 6.05 Å, all at 6.42 Å and none at 6.92 Å)", "energy_meV_per_magnetic_atom": -1.5}, {"order": "spins opposed in none of the Cu–Cu pairs at 6.05 Å, all at 6.42 Å and all at 6.92 Å", "energy_meV_per_magnetic_atom": -1.3}, {"order": "spins opposed in all of the Cu–Cu pairs at 6.05 Å, all at 6.42 Å and none at 6.92 Å", "energy_meV_per_magnetic_atom": -1.2}, {"order": "spins opposed in all of the Cu–Cu pairs at 6.05 Å, all at 6.42 Å and all at 6.92 Å", "energy_meV_per_magnetic_atom": -1.0}, {"order": "parallel spins", "energy_meV_per_magnetic_atom": 0}]}, "ground_state": {"method": "r²SCAN+rVV10", "program": "dft", "energy_above_hull_meV_per_atom": 51}, "notes_on_the_results": {"notes": ["By their coarse meshes of k-points, the list's energies can be several meV off.", "The crystal's relaxation moved far from the starting structure.", "Spins are parallel out to 6.05 Å, and opposed in all of the Cu–Cu pairs at 6.42 Å and in none at 6.92 Å. The spins form alternating (1 0 −1) layers, 5.7 Å apart. With its spins parallel, the net moment is 1.00 μB per formula unit, which counts the spin outside the spheres too.", "This is the lowest state found from 13 collinear starts. The list's distances and energies, per Cu, are from rougher runs with fewer k-points, on the structure relaxed from parallel spins. With the full k-points, and relaxed only where that promised a gain, this state lies 1.5 meV per Cu below parallel spins. Relaxing this order promised next to no gain, so its structure is the one to which the parallel start relaxed. The list leaves out further states, from −0.3 up."]}}